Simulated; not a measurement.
{"formula": "CaFe2O4", "space_group": "Pnma", "property": "lattice thermal conductivity", "of": {"temperature_K": 300}, "method": {"name": "the phonons' Boltzmann equation with three-phonon, four-phonon and isotope scattering but none by spins, and wave-like tunnelling between branches, on forces from r²SCAN+U", "program": "The DFT code, phono3py 4.13 and FourPhonon 1.3, with our own scripts for the force constants", "known_error": "In our test of r²SCAN near 300 K on 44 crystals that are bonded in three dimensions, it lay typically 13% above single crystals' measured values and 50% above polycrystals', and one in ten was off by a factor of 2. None of those was a metal or a magnet, or held hydrogen."}, "notes": ["The crystal is taken as perfectly ordered, and any mixing of its elements on one kind of site, as in a solid solution, would usually lower the conductivity, and greatly if their masses differ widely.", "The conductivity is a mean over directions, for the perfect lattice as it is at 0 K, whether or not that survives to this temperature.", "The force constants were fitted to the forces in 50 randomly displaced supercells, with Born charges found by perturbation theory with PBEsol+U, on the crystal as relaxed in that, with a U of 3.5 eV on Fe.", "The forces are those of the ferrimagnetic state that was calculated, at 0 K. Heat that the spins carry is left out, and so is their scattering of phonons. That scattering would lower the lattice's part, above all where the spins are disordered. In our test at 300 K, MnF₂, MnO and MnTe, and NiO and Fe₂O₃ with a U, came out at 0.7 to 1.4 times their measured conductivities, but Cr₂O₃ at 3.4 times.", "The strongest bonds set the cubic forces' share, which says little of a loosely held atom.", "The carriers' medians are weighted by the heat that each mode carries, and that of the free path needn't be the product of the other two. These medians follow whichever modes still carry the heat, so more scattering can raise them.", "Branches are counted from the lowest at each wavevector.", "The phonons' mesh has 195 wavevectors, and a listed mode's share of the heat is that of all its equivalent wavevectors together. The modes nearest Γ also stand for the longer waves that the mesh misses, so their shares, and those of the lowest frequencies, depend on the mesh.", "Tunnelling between branches is in the conductivity, and is left out of the shares of the heat and of the medians.", "An element's sites are numbered in the order in which the structure lists them.", "The heat capacity and the diffusivity too are the vibrations' alone.", "Wavevectors q are in the reciprocal axes of the conventional cell.", "The remaining notes are on the crystal's structure and ground state.", "In our tests on oxides, the gap in r²SCAN with a U missed measured ones by 0.5 eV on average, and was about as often too wide as too narrow.", "r²SCAN+U can choose the wrong magnetic order, or give one to a crystal that really has none."], "structure": {"cell": {"a": 9.228, "b": 3.021, "c": 10.714}, "sites": [["Ca", "4c", 0.2437, 0.25, 0.1545], ["Fe", "4c", 0.0664, 0.25, 0.3877], ["Fe", "4c", 0.082, 0.25, 0.895], ["O", "4c", 0.0822, 0.25, 0.5737], ["O", "4c", 0.2927, 0.25, 0.8367], ["O", "4c", 0.3803, 0.25, 0.5244], ["O", "4c", 0.4759, 0.25, 0.2825]], "relaxed_in": "r²SCAN+U (U = 2.5 eV on Fe)", "starting_structure": "a calculated one from the Materials Project"}, "values": {"conductivity_W_per_m_K": 7.4, "conductivity_by_axis_W_per_m_K": {"a": 6.0, "b": 11, "c": 5.5}, "isotopically_pure_conductivity_W_per_m_K": 7.4, "conductivity_in_100_nm_grains_W_per_m_K": 5.5, "conductivity_by_axis_within_one_100_nm_grain_W_per_m_K": {"a": 4.1, "b": 8.4, "c": 4.0}, "frequency_below_which_heat_is_carried_in_100_nm_grains_cm-1": {"50%": 117, "90%": 258}, "percent_of_heat_by_the_lowest_three_branches_in_100_nm_grains": 42, "lattice_thermal_diffusivity_mm2_per_s": 2.4, "isochoric_heat_capacity_MJ_per_m3_K": 3.06, "heat_carriers": {"median_free_path_nm": 26, "median_speed_km_per_s": 3.9, "median_lifetime_ps": 5.5, "percent_of_heat_capacity_that_carries_half_the_heat": 0.84}, "frequency_below_which_heat_is_carried_cm-1": {"50%": 97, "90%": 240}, "percent_of_heat_by_frequency_cm-1": {"0 to 50": 11, "50 to 100": 42, "100 to 150": 19, "150 to 200": 10, "200 to 250": 10, "250 to 300": 4, "over 300": 4}, "percent_of_heat_by_branch": {"1": 16, "2": 22, "3": 16, "4": 4, "5": 8, "6": 2, "7 to 84": 32}, "modes_that_carry_the_most_heat": [{"branch": 3, "at": "q = (0, 1/13, 0)", "equivalent_wavevectors": 2, "frequency_cm-1": 72, "speed_km_per_s": 8.2, "lifetime_ps": 20, "percent_of_heat": 5.1}, {"branch": 3, "at": "q = (1/5, 0, 0)", "equivalent_wavevectors": 2, "frequency_cm-1": 56, "speed_km_per_s": 7.7, "lifetime_ps": 20, "percent_of_heat": 3.4}, {"branch": 3, "at": "q = (1/5, 1/13, 0)", "equivalent_wavevectors": 4, "frequency_cm-1": 87, "speed_km_per_s": 7.5, "lifetime_ps": 8.9, "percent_of_heat": 3.1}, {"branch": 2, "at": "q = (1/5, 1/13, 1/3)", "equivalent_wavevectors": 8, "frequency_cm-1": 70, "speed_km_per_s": 4.4, "lifetime_ps": 11, "percent_of_heat": 2.7}, {"branch": 2, "at": "q = (1/5, 1/13, 0)", "equivalent_wavevectors": 4, "frequency_cm-1": 54, "speed_km_per_s": 4.7, "lifetime_ps": 18, "percent_of_heat": 2.5}, {"branch": 2, "at": "q = (0, 1/13, 1/3)", "equivalent_wavevectors": 4, "frequency_cm-1": 61, "speed_km_per_s": 4.3, "lifetime_ps": 17, "percent_of_heat": 2.4}, {"branch": 2, "at": "q = (1/5, 0, 0)", "equivalent_wavevectors": 2, "frequency_cm-1": 32, "speed_km_per_s": 4.3, "lifetime_ps": 43, "percent_of_heat": 2.4}, {"branch": 5, "at": "q = (1/5, 0, 1/3)", "equivalent_wavevectors": 4, "frequency_cm-1": 99, "speed_km_per_s": 6.2, "lifetime_ps": 7.5, "percent_of_heat": 2.1}], "heat_capacity_weighted_anharmonic_linewidth_percent_of_frequency": 2.2, "cubic_forces_at_classical_thermal_displacements_percent_of_harmonic": 15, "four_phonon_percent_of_heat_carrying_phonons_scattering": 5, "tunnelling_percent_of_conductivity": 9}, "ground_state": {"method": "r²SCAN+U", "program": "dft", "energy_above_hull_meV_per_atom": 0, "magnetic_order": "ferrimagnetic"}, "notes_on_the_results": {"notes": ["The conductivity would be 5% higher without four-phonon scattering, and 1% lower in the relaxation-time approximation.", "Our own correction for the longest sound waves, which phono3py's mesh samples poorly, gives 14% of the conductivity.", "The grains' walls are taken to scatter every phonon. The conductivity in grains includes 0.67 W/(m K) of tunnelling, which was calculated again with the walls' scattering added to the modes' widths. The values by axis within one grain include tunnelling.", "Tunnelling isn't calculated again for the mean values without four-phonon scattering and with one isotope of each element, but is held at 0.67 W/(m K).", "By the fitted force constants, the lowest optical mode at Γ is 97 cm⁻¹, moving the atoms mostly along b, with 84% of its kinetic energy on Fe (83% on Fe1) and 11% on O; and the lowest mode of the waves that double the cell, at q = (0, 0, 1/2), is 65 cm⁻¹, moving the atoms mostly along b, with 59% of its kinetic energy on Fe (35% on Fe1 and 24% on Fe2), 24% on O and 17% on Ca. A mode can be low because its atoms are heavy, so these shares needn't show which atom is held most loosely.", "A separate calculation of its harmonic spectrum, by frozen waves, found no imaginary mode at its own wavevectors.", "The remaining notes are on the crystal's structure and ground state.", "Its opposed Fe moments are equal, as in an antiferromagnet, and it counts as ferrimagnetic only because no symmetry relates their sites."]}, "run_times": {"this_property": ["Drawing of randomly displaced supercells: 3 s on 4 vCPUs (AMD EPYC).", "r²SCAN+U single point, 54 runs (spin-polarised): from 31 s (84 atoms, 2×2×2 k-mesh) to 2.4 min (140 atoms, 12 k-points) on 16 vCPUs (AMD EPYC), summing to 70 min.", "PBEsol+U single point (28 atoms, 32 k-points, spin-polarised): 23 s on 4 vCPUs (AMD EPYC).", "PBEsol+U single point (28 atoms, 132 k-points, spin-polarised): 20 s on 16 vCPUs (AMD EPYC).", "PBEsol+U relaxation (28 atoms, 32 k-points, spin-polarised, 5 steps): 14 s on 16 vCPUs (AMD EPYC).", "PBEsol+U single point with band energies, 2 runs (28 atoms, 132 k-points, spin-polarised): 23 s (bands at 16 k-points) and 38 s (bands at 76 k-points) on 16 vCPUs (AMD EPYC).", "PBEsol+U DFPT permittivity and Born charges with their ground state (28 atoms, 84 k-points, further k-points of its own for the field's response, spin-polarised): 3.1 min on 16 vCPUs (AMD EPYC).", "phono3py and FourPhonon, phonon Boltzmann transport with three-phonon scattering and randomly sampled four-phonon processes, after a fit of force constants to given forces (28 atoms, 195 three-phonon q-points): 7.6 min on 16 vCPUs (AMD EPYC).", "Together these used 22 vCPU-hours."]}}